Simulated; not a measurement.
{"formula": "CsEuMnO3", "space_group": "Cmcm", "property": "refractive index and optical absorption", "method": {"name": "r²SCAN+U by independent particles, moved to HSE06's gap, without excitons, local fields, phonons or spin–orbit coupling", "program": "dft", "known_error": "We have no test on magnets, and in our tests on 54 other crystals with direct gaps over 1.2 eV, it missed the refractive index measured below the gap by 3% on average."}, "notes": ["Spin–orbit coupling, which is left out, splits a partly filled f shell, and may change the gap and this spectrum markedly.", "HSE06 can hold up moments and open a false gap in a compound that is really a metal, as many with one d electron or a mixed valence are.", "The onsets share the error of HSE06's gap. In our tests on 44 magnetic insulators of 3d metals, HSE06 missed the measured gap, mostly an edge of absorption, by 0.7 eV on average, and was usually too wide.", "The remaining notes are on the crystal's structure and ground state.", "r²SCAN puts Eu's filled 4f levels too high, which narrows the gap of a compound of divalent Eu or closes it, and its volume can be 5% too small. It also binds trivalent Eu too weakly, by about 0.6 eV for each Eu atom beyond its usual error, in our test against measurement.", "Beside the open 4f shell of trivalent Ce, Eu or Yb, the gap in r²SCAN+U usually opens at the 4f levels, and was 4 to 8 times too narrow in our tests on five oxides.", "r²SCAN+U can choose the wrong magnetic order, or give one to a crystal that really has none."], "caution": "Some of these results are doubtful; see the notes after them.", "values": {"refractive_index_at_long_wavelengths": 2.13, "electronic_permittivity": 4.59, "refractive_index_at_589_nm": 1.04, "refractive_index_at_589_nm_by_polarisation": {"along a": 1.18, "along b": 1.68, "along c": 0.34}, "birefringence_at_long_wavelengths": 0.6, "birefringence_at_589_nm": 1.453, "abbe_number": null, "onset_of_direct_absorption_at_1_per_μm_eV": 1.66, "onset_above_band_gap_eV": 0.01, "onset_of_direct_absorption_at_10_per_μm_eV": 1.68, "direct_absorption_at_589_nm_per_μm": 12, "efficiency_of_an_ideal_solar_cell_0.5_μm_thick_by_direct_absorption_percent": 26.5}, "structure": {"cell": {"a": 3.674, "b": 13.323, "c": 9.597}, "sites": [["Cs", "4c", 0, 0.2778, 0.25], ["Eu", "4a", 0, 0, 0], ["Mn", "4c", 0, 0.552, 0.25], ["O", "4c", 0, 0.9749, 0.25], ["O", "8f", 0, 0.3973, 0.5597]], "relaxed_in": "r²SCAN+U (U = 1.7 eV on Mn)", "starting_structure": "a calculated one from the Open Quantum Materials Database"}, "ground_state": {"method": "r²SCAN+U", "program": "dft", "energy_above_hull_meV_per_atom": 58, "magnetic_order": "antiferromagnetic", "kind_of_order_is_decided_in_this_method": false}, "notes_on_the_results": {"notes": ["Every transition is moved up by 1.42 eV, which makes the least direct gap 1.66 eV, as in HSE06. That is also its band gap.", "The transition across r²SCAN+U's least direct gap is weak: its Kane energy 2|p|²/m is 0.04 eV, as a mean over polarisations (0.00 along a, 0.00 along b and 0.13 along c). No transition at that point up to 3.0 eV higher has a mean Kane energy of 1 eV. But absorption is strong just above that gap, so the transition across the least direct gap doesn't describe the edge.", "The polarisations' onsets lie close together: their spread, from where one reaches 1 per μm to where all do, is 0.08 eV.", "Up to 9 eV, the mean ε₂, smoothed by 0.1 eV, has peaks of 9.7 at 1.8 eV and 0.49 at 3.5 eV.", "Light of 589 nm lies above the direct gap, so the index there is the real part of a complex one, which we haven't tested and which can change fast with the wavelength. The mean index doesn't rise from 656 nm to 486, where it is 1.91 and 1.60, so it has no Abbe number.", "The mean indices, the absorption, its onsets and the efficiency are from n and k averaged over the three principal polarisations, whose permittivities are the eigenvalues of the complex tensor. The electronic permittivity is the mean of those eigenvalues in the static limit, and so needn't be the mean index squared. At 589 nm the three polarisations have indices of 0.34, 1.00 and 1.79, and coefficients 4πk/λ of 33, 1.6 and 0.09 per μm. The calculated state has less symmetry than the space group, so the principal polarisations aren't those that the space group singles out, and this spectrum is that of one domain. Where the polarisations differ much, a real film or powder can be far from their mean, depending on its grains' size and orientation. For the first polarisation, ε₁ is negative, and a flat face would reflect 68% of the light, so the coefficient says how fast light dies away inside the crystal, and not how much of a beam is absorbed. Strong transitions at lower photon energies push at least one polarisation's ε₁ near or below zero there. Local fields and those transitions' lifetimes would move and weaken that resonance, so the values at this wavelength are only rough.", "Sunlight (AM1.5G) offers 23.7 mA/cm² above the band gap of 1.66 eV, of which a film 500 nm thick on a mirror, with no reflection at its front, absorbs 21.2. With only the radiative loss of a perfect absorber with that gap, a film's efficiency would be 26.5%. That is as uncertain as the absorption near the edge.", "The shift exceeds the gap that it corrects, so the strength of the absorption near the edge is uncertain. Where that absorption is strong, the index is uncertain too, even at long wavelengths. In a magnet one shift for all transitions is crude, and those within an ion's own shell, which colour many such crystals, are missing. Its magnetic order, with its orbitals, has less symmetry than the given structure, and so adds to any difference between polarisations. Domains, or warmth, would average that part out. r²SCAN+U misplaces the f levels of Eu, so the transitions from or to them are unreliable.", "The order of its spins splits polarisations that the given structure makes alike, so the spread of the onsets is unsure, and the birefringence may owe something to that order.", "The remaining notes are on the crystal's structure and ground state.", "Its Eu has a moment of about 6 μB, which marks it as trivalent, or nearly so. The real trivalent ion has no moment in its ground state, since its orbital moment, which is left out here, cancels its spin. r²SCAN+U also puts its one empty majority-spin 4f level at or just above the Fermi level, which closes any real gap or makes it far too narrow.", "In its magnetic order, a distortion shifts atoms by up to 0.02 Å, which is averaged out in the structure that is given."]}, "run_times": {"this_property": ["HSE06 single point with band energies (24 atoms, 20 k-points, bands at 8 k-points, spin-polarised): 69 s on 16 vCPUs (Intel Xeon).", "r²SCAN+U single point with independent-particle optics (24 atoms, 90 k-points, 277 bands, k·p interpolation between the k-points, spin-polarised): 91 s on 16 vCPUs (AMD EPYC).", "r²SCAN+U single point with independent-particle optics (24 atoms, 90 k-points, 1 k-point for the optics, 97 empty bands, spin-polarised): 78 s on 16 vCPUs (AMD EPYC).", "Together these used 63 vCPU-minutes."]}}